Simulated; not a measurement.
{"formula": "LiInNb3Cl9", "space_group": "P-1", "property": "refractive index and optical absorption", "method": {"name": "r²SCAN by independent particles, moved to HSE06's gap, without excitons, local fields, phonons or spin–orbit coupling", "program": "dft", "known_error": "In our tests on 54 crystals with direct gaps over 1.2 eV, it missed the refractive index measured below the gap by 3% on average, while Abbe numbers were about a quarter too high, and absorption near the edge was often only half the measured."}, "notes": ["The onsets share the error of HSE06's gap. We have no test on such crystals, and in our tests on other compounds of early transition metals HSE06 was usually wider than the measured gap, mostly an edge of absorption, by 0.4 to 1.0 eV."], "values": {"refractive_index_at_long_wavelengths": 2.56, "electronic_permittivity": 6.58, "refractive_index_at_589_nm": 2.12, "refractive_index_at_589_nm_by_polarisation": {"at 4° from c": 2.09, "at 43° from b": 2.13, "at 20° from a": 2.15}, "birefringence_at_long_wavelengths": 0.031, "birefringence_at_589_nm": 0.069, "abbe_number": null, "onset_of_direct_absorption_at_1_per_μm_eV": 1.44, "onset_above_band_gap_eV": 0.05, "onset_of_direct_absorption_at_10_per_μm_eV": 1.5, "direct_absorption_at_589_nm_per_μm": 0, "efficiency_of_an_ideal_solar_cell_0.5_μm_thick_by_direct_absorption_percent": 19.2}, "structure": {"cell": {"a": 9.288, "b": 9.338, "c": 9.357, "alpha": 119.19, "beta": 104.94, "gamma": 96.86}, "sites": [["Li", "2i", 0.1154, 0.0471, 0.1886], ["In", "2i", 0.1518, 0.7305, 0.5069], ["Nb", "2i", 0.3577, 0.2986, 0.9801], ["Nb", "2i", 0.3592, 0.4273, 0.752], ["Nb", "2i", 0.3673, 0.6554, 0.1079], ["Cl", "2i", 0.1688, 0.0363, 0.9458], ["Cl", "2i", 0.1662, 0.1733, 0.6809], ["Cl", "2i", 0.1679, 0.3343, 0.4369], ["Cl", "2i", 0.1763, 0.4443, 0.1016], ["Cl", "2i", 0.177, 0.5977, 0.8326], ["Cl", "2i", 0.1982, 0.8463, 0.2484], ["Cl", "2i", 0.488, 0.0792, 0.8495], ["Cl", "2i", 0.4908, 0.2341, 0.5814], ["Cl", "2i", 0.4987, 0.3484, 0.2692]], "relaxed_in": "r²SCAN", "starting_structure": "a calculated one from the Materials Project"}, "ground_state": {"method": "r²SCAN", "program": "dft", "energy_above_hull_meV_per_atom": 0, "magnetic_order": "none"}, "notes_on_the_results": {"notes": ["Every transition is moved up by 0.37 eV, which makes the least direct gap 1.44 eV, as in HSE06. The band gap in HSE06 is 1.39 eV, and without phonons nothing is absorbed between the two.", "The transition across r²SCAN's least direct gap, at Γ, is weak: its Kane energy 2|p|²/m is 0.94 eV, as a mean over polarisations. That is summed over the 4 transitions within about 0.03 eV of the lowest. The first transition at that point whose mean Kane energy is 1 eV or more lies 1.75 eV higher. But absorption is strong just above that gap, so the transition across the least direct gap doesn't describe the edge.", "The polarisations' onsets lie close together: their spread, from where one reaches 1 per μm to where all do, is 0.01 eV.", "Up to 8 eV, the mean ε₂, smoothed, has 6 peaks, of which the lowest in energy and the most prominent are 9.7 at 1.6 eV, 10 at 3.2 eV, 8.1 at 5.1 eV and 7.0 at 6.5 eV.", "The mean index rises by 1.3950 from 656 to 486 nm, for an Abbe number of 0.8, which doesn't count, since the crystal absorbs at or near those wavelengths.", "Sunlight (AM1.5G) offers 33.3 mA/cm² above the band gap of 1.39 eV, of which a film 500 nm thick on a mirror, with no reflection at its front, absorbs 19.3 by direct transitions. With only the radiative loss of a perfect absorber with that gap, a film's efficiency would be 19.2%.", "The remaining notes are on the crystal's structure and ground state.", "At its size, the gap in r²SCAN is typically 20 to 40% too narrow, by our tests, and can be under half the real one."]}, "run_times": {"this_property": ["HSE06 single point with band energies (28 atoms, 18 k-points, bands at 7 k-points): 44 s on 32 vCPUs (AMD EPYC).", "r²SCAN single point with independent-particle optics, 2 runs (28 atoms, 3×3×3 k-mesh): 22 s (1 k-point for the optics, 71 empty bands) and 11 min (151 empty bands) on 16 vCPUs (AMD EPYC).", "Together these used 3.3 vCPU-hours."]}}